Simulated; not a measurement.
{"formula": "KSmS2", "space_group": "R-3m", "property": "phonon spectrum", "method": {"name": "harmonic phonons by finite displacements in r²SCAN+rVV10", "program": "Our DFT code for the forces and phonopy 4.13 for the interpolation, with our own scripts for the force constants and sums", "known_error": "In our tests of r²SCAN on insulators without moments, the highest optical frequency at Γ, without any longitudinal shift, was typically 1.3% from the measured one (91 crystals) and the entropy at 298 K 1.2% (62), with nine in ten within about 6 and 4%, but one soft polar mode was 30% too low."}, "notes": ["The force constants are from frozen waves at 8 distinct wavevectors, on a superlattice that is at least 16 Å across.", "The LO–TO splitting is from Born charges and ε∞ found by perturbation theory in our DFT code with r²SCAN.", "The optical frequencies at Γ are without the shift of the longitudinal modes.", "The sums over the modes are given whether or not the crystal survives to each temperature, and leave out anharmonicity and thermal expansion.", "The sums also lack the part of the 4f electrons that are held in the core.", "An instability between the calculated wavevectors could be missed, as could a weak one to a uniform strain.", "The Debye temperature is that of a Debye spectrum with the same mean frequency, and can lie far from the usual one, which rests on the sound waves.", "The dispersion's lines are in the reciprocal axes of the conventional cell, and run from Γ up to the wave that doubles the primitive cell. A point with * is interpolated, which is least sure for the lowest branches, and can make a real mode imaginary. At ζ = 0 the longitudinal modes have their shift for that direction.", "Wavevectors q are in the reciprocal axes of the conventional cell.", "Our tests of these vibrations against measurement had no crystal with a partly filled 4f shell in the core.", "The remaining notes are on the crystal's structure and ground state.", "Sm is calculated as trivalent, with its 4f electrons held in the core, so their moment and levels are left out. Its PAW file is pslibrary's, regenerated with an added f projector that was set by agreement with VASP.", "Sm's empty 4f level may really lie below the conduction band, and narrow the gap.", "The gap in r²SCAN+rVV10 is usually too narrow, unless a real 4f level lies inside it."], "structure": {"cell": {"a": 4.11, "c": 21.831}, "sites": [["K", "3a", 0, 0, 0], ["Sm", "3b", 0, 0, 0.5], ["S", "6c", 0, 0, 0.2362]], "relaxed_in": "r²SCAN+rVV10", "starting_structure": "a measured one from the Crystallography Open Database"}, "values": {"has_imaginary_modes": false, "highest_frequency_cm-1": 298, "optical_frequencies_at_gamma_cm-1": [103, 103, 167, 179, 179, 215, 215, 236, 270], "highest_longitudinal_frequency_at_gamma_cm-1": 298, "frequencies_at_zone_boundary_cm-1": {"q = (0, 0, 3/2)": [43, 43, 71, 97, 97, 156, 175, 175, 218, 218, 285, 287], "q = (0, 1/2, 1)": [73, 81, 107, 115, 139, 169, 200, 210, 216, 217, 237, 275], "q = (1/2, 0, 1/2)": [82, 84, 106, 138, 141, 142, 195, 214, 222, 224, 232, 275]}, "dispersion_cm-1": {"(ζ, 0, 0)": {"ζ = 0": [0, 0, 0, 103, 105, 167, 179, 215, 215, 236, 270, 298], "ζ = 3/8*": [79, 79, 106, 124, 141, 142, 192, 210, 215, 232, 239, 280], "ζ = 3/4": [53, 59, 94, 105, 132, 156, 191, 208, 212, 234, 255, 275], "ζ = 9/8*": [50, 51, 69, 99, 109, 156, 179, 212, 214, 217, 272, 286], "ζ = 3/2": [73, 81, 107, 115, 139, 169, 200, 210, 216, 217, 237, 275]}, "(ζ, ζ, 0)": {"ζ = 0": [0, 0, 0, 103, 105, 167, 179, 215, 215, 236, 270, 298], "ζ = 1/6*": [62, 75, 109, 110, 125, 148, 196, 208, 214, 235, 248, 283], "ζ = 1/4": [79, 96, 116, 121, 139, 149, 206, 209, 220, 232, 234, 270], "ζ = 1/3*": [80, 114, 115, 136, 140, 140, 208, 213, 214, 233, 234, 268], "ζ = 1/2": [73, 81, 107, 115, 139, 169, 200, 210, 216, 217, 237, 275]}, "(0, 0, ζ)": {"ζ = 0": [0, 0, 0, 103, 103, 179, 179, 183, 215, 215, 270, 296], "ζ = 3/8*": [16, 16, 25, 103, 103, 179, 179, 179, 215, 215, 272, 295], "ζ = 3/4*": [30, 30, 47, 100, 100, 170, 177, 177, 217, 217, 276, 293], "ζ = 9/8*": [40, 40, 65, 98, 98, 160, 176, 176, 218, 218, 281, 290], "ζ = 3/2": [43, 43, 71, 97, 97, 156, 175, 175, 218, 218, 285, 287]}}, "density_of_states": {"bin_width_cm-1": 20, "percent_of_modes": [0, 1, 3, 9, 6, 14, 9, 8, 1, 5, 20, 12, 3, 7, 2]}, "mean_frequency_cm-1": 168, "mean_frequency_by_element_cm-1": {"K": 129, "Sm": 110, "S": 217}, "debye_temperature_of_the_mean_frequency_K": 323, "widest_gap_cm-1": 0, "zero_point_energy_meV_per_atom": 31.3, "vibrational_free_energy_meV_per_atom": {"50 K": 31, "100 K": 27, "200 K": 8, "298 K": -21, "600 K": -155, "1000 K": -391}, "vibrational_entropy_J_per_K_mol_atoms": {"50 K": 3.3, "100 K": 11.1, "200 K": 24.3, "298 K": 33.4, "600 K": 50.2, "1000 K": 62.9}, "isochoric_heat_capacity_J_per_K_mol_atoms": {"50 K": 6.9, "100 K": 15.6, "200 K": 21.8, "298 K": 23.4, "600 K": 24.6, "1000 K": 24.8}, "isochoric_specific_heat_at_298_K_J_per_g_K": 0.37, "mean_on_site_force_constant_N_per_m": {"K": 41, "Sm": 134, "S": 93}, "rms_displacement_along_one_axis_at_298_K_Å": {"K": 0.12, "Sm": 0.087, "S": 0.092}, "rms_displacement_along_one_axis_at_0_K_Å": {"K": 0.06, "Sm": 0.035, "S": 0.052}, "rms_displacement_by_axis_at_298_K_Å": {"K": {"c": 0.109, "perpendicular to c": 0.125}, "Sm": {"c": 0.097, "perpendicular to c": 0.081}, "S": {"c": 0.095, "perpendicular to c": 0.091}}}, "ground_state": {"method": "r²SCAN+rVV10", "program": "our DFT code", "energy_above_hull_meV_per_atom": 0, "magnetic_order_without_4f_moments": "none"}, "notes_on_the_results": {"notes": ["The zone's boundary is listed only where a wave doubles the cell. The softest mode there has 79% of its kinetic energy on Sm and 21% on S, and moves the atoms mostly perpendicular to c. Sm moves furthest.", "The spectrum has no gap wider than 6 cm⁻¹."]}, "run_times": {"this_property": ["Our DFT code, r²SCAN+rVV10 single point, 7 runs (4 atoms, 256 k-points): 11 to 31 s each on 4 vCPUs (AMD EPYC), summing to 2.6 min.", "Our DFT code, r²SCAN+rVV10 single point, 27 runs: from 11 s (8 atoms, 128 k-points) to 26 s (16 atoms, 64 k-points) on 16 vCPUs, summing to 7.7 min.", "Our DFT code, r²SCAN DFPT permittivity and Born charges with their ground state (4 atoms, 108 k-points, 256-point k-mesh for the field's response in a reduced basis, 400-point k-mesh for the sum of the electric susceptibility): 99 s on 4 vCPUs (AMD EPYC).", "phonopy, phonon spectrum and thermal properties from given force constants (4 atoms): 2 s on 4 vCPUs (AMD EPYC).", "phonopy, phonon density of states from given force constants (4 atoms): 2 s on 4 vCPUs (AMD EPYC).", "phonopy, phonon dispersion from given force constants (4 atoms): 2 s on 4 vCPUs (AMD EPYC).", "Together these used 2.3 vCPU-hours."]}}